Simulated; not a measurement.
{"material": "amorphous Al₀.₆Sr₀.₄O₁.₃ on Ge", "family": "amorphous insulators on silicon, germanium and other cubic channels", "design": {"channel": "Ge", "host": "Al", "guest": "Sr", "share": 0.4, "nitrogen": 0}, "what": "one periodic stack of amorphous Al₀.₆Sr₀.₄O₁.₃ and Ge(001), with two interfaces", "formula": "Al36Sr24Ge88O94", "method": "A stack is periodic, with two abrupt interfaces on Ge(001), and has no native oxide, interlayer, hydrogen or fixed charge. The insulator has just enough extra anions to take the electrons of the faces' cut bonds. The insulator was melted and quenched between the faces by the learned potential PET-MAD, with every mass set to 25 u, under restraints that keep the channel whole, its back bonds free of anions, the anions apart and the film unpolarised. Then r²SCAN relaxed it for up to about eight steps at one k-point, with the channel's inner planes held, and lined up the two sides by the potentials at their atoms. The insulator's edges are medians over 6 cells of the glass alone, which PET-MAD quenched and r²SCAN relaxed. They are from PBE0 with 1/ε∞ of exact exchange, in one snapshot of PET-MAD's zero-point and 300 K vibrations. The channel's edges are HSE06's at r²SCAN's lattice, with the valence edge raised as spin–orbit coupling raises r²SCAN's. The code is our DFT code, but for the channel's lattice and spin–orbit shift and the glass's ε∞, which are VASP's.", "check_against_measurements": {"summary": "This method failed its check, against internal photoemission from one group on 12 channels and photoemission from seven groups on silicon. Between channels, a change in the insulator's conduction edge over the channel's valence edge was 0.68 eV off (root mean square), where 0.5 was allowed and predicting no change gives 0.70. A change of insulator was 0.69 eV off for electrons, against 0.64, and 0.87 for holes, against 0.92. Without silica, both were about twice as far off as predicting no change. Against internal photoemission, the conduction edges of insulators other than silica lay 0.5 eV too low on silicon, on average, and 0.5 eV too high on germanium. Barriers for holes were 0.7 eV too high on average, and Al₂O₃'s and HfO₂'s on silicon 0.9 to 2.3 eV too high. Nine of the alloy channels weren't compared, SiGe among them. The channel's gap, which the barrier for electrons subtracts, is unchecked, as are the density, the permittivity and the bonds.", "properties": {}}, "caveats": ["The potential feels no long-range field, and it sets where the ions near the interface end up, and so the interface's dipole. Melting eight pairs again in r²SCAN moved their mean barriers by up to 0.7 eV, and the standard errors leave that out.", "A stack has a gap if r²SCAN gives it over 0.3 eV at its one k-point. The others are averaged in, and the mean is unsound if they are the majority.", "By our own rule, a cell is partly crystallised if its cations' strongest Bragg peak is over half a perfect crystal's. Glassy ones have 0.15 to 0.4 of it, and some lie between.", "The hybrid's gaps of these glasses can miss those of real films by about 2 eV either way. Silica's is 9.9 eV against a measured 8.9 (Afanas'ev and Stesmans, 2000)."], "against_photoemission": "This very pair wasn't compared. In the check's Al₂O₃ on Ge, the insulator's conduction edge over the channel's valence edge is 0.58 eV above one group's measured value, and the barrier for holes is 0.48 eV above what follows from that group's gap of the insulator. This design may miss by another amount.", "this_stack": {"electron_barrier_ev": 2.839, "hole_barrier_ev": 2.7, "r2scan_gap_at_one_k_point_ev": 0.821}, "mean_of_all_stacks": {"electron_barrier_ev": 2.557, "hole_barrier_ev": 2.981, "percent_with_a_gap": 100.0}, "partly_crystallised": false, "strongest_bragg_peak_of_the_cations": 0.184, "mean_atom_of_the_channel_faces": {"bonds_to_insulator_anions": 2.062, "bonds_to_insulator_cations": 0.062, "bonds_along_the_face": 0.0, "share_with_under_four_bonds": 0.0}, "largest_force_left_ev_angstrom": 0.098, "quench_ps": 13.8, "structure_from_learned_potential": {"lattice_angstrom": [[11.361, 0.0, 0.0], [0.0, 11.361, 0.0], [0.0, 0.0, 34.195]], "sites_fractional": [["Ge", 0.9788, 0.0027, 0.4212], ["Ge", 0.267, 0.2952, 0.4186], ["Ge", 0.011, 0.5261, 0.415], ["Ge", 0.2392, 0.7267, 0.42], ["Ge", 0.5098, 0.0145, 0.4126], ["Ge", 0.7247, 0.2155, 0.417], ["Ge", 0.489, 0.4861, 0.4164], ["Ge", 0.7557, 0.7939, 0.4124], ["Ge", 0.1265, 0.3887, 0.3737], ["Ge", 0.3684, 0.1389, 0.3782], ["Ge", 0.1309, 0.8839, 0.3821], ["Ge", 0.3756, 0.6249, 0.3749], ["Ge", 0.6226, 0.3684, 0.3762], ["Ge", 0.874, 0.1281, 0.374], ["Ge", 0.6192, 0.8886, 0.3684], ["Ge", 0.8683, 0.6366, 0.3751], ["Ge", 0.003, 0.2544, 0.334], ["Ge", 0.2501, 0.0051, 0.3362], ["Ge", 0.0041, 0.7578, 0.3353], ["Ge", 0.2532, 0.5045, 0.3314], ["Ge", 0.4982, 0.2493, 0.3332], ["Ge", 0.7546, 0.0053, 0.3304], ["Ge", 0.4987, 0.7487, 0.3325], ["Ge", 0.7487, 0.4999, 0.3349], ["Ge", 0.125, 0.125, 0.2907], ["Ge", 0.375, 0.375, 0.2907], ["Ge", 0.125, 0.625, 0.2907], ["Ge", 0.375, 0.875, 0.2907], ["Ge", 0.625, 0.125, 0.2907], ["Ge", 0.875, 0.375, 0.2907], ["Ge", 0.625, 0.625, 0.2907], ["Ge", 0.875, 0.875, 0.2907], ["Ge", 0.0, 0.0, 0.2492], ["Ge", 0.25, 0.25, 0.2492], ["Ge", 0.0, 0.5, 0.2492], ["Ge", 0.25, 0.75, 0.2492], ["Ge", 0.5, 0.0, 0.2492], ["Ge", 0.75, 0.25, 0.2492], ["Ge", 0.5, 0.5, 0.2492], ["Ge", 0.75, 0.75, 0.2492], ["Ge", 0.125, 0.375, 0.2076], ["Ge", 0.375, 0.125, 0.2076], ["Ge", 0.125, 0.875, 0.2076], ["Ge", 0.375, 0.625, 0.2076], ["Ge", 0.625, 0.375, 0.2076], ["Ge", 0.875, 0.125, 0.2076], ["Ge", 0.625, 0.875, 0.2076], ["Ge", 0.875, 0.625, 0.2076], ["Ge", 0.0, 0.25, 0.1661], ["Ge", 0.25, 0.0, 0.1661], ["Ge", 0.0, 0.75, 0.1661], ["Ge", 0.25, 0.5, 0.1661], ["Ge", 0.5, 0.25, 0.1661], ["Ge", 0.75, 0.0, 0.1661], ["Ge", 0.5, 0.75, 0.1661], ["Ge", 0.75, 0.5, 0.1661], ["Ge", 0.125, 0.125, 0.1246], ["Ge", 0.375, 0.375, 0.1246], ["Ge", 0.125, 0.625, 0.1246], ["Ge", 0.375, 0.875, 0.1246], ["Ge", 0.625, 0.125, 0.1246], ["Ge", 0.875, 0.375, 0.1246], ["Ge", 0.625, 0.625, 0.1246], ["Ge", 0.875, 0.875, 0.1246], ["Ge", 0.0029, 0.9972, 0.082], ["Ge", 0.2518, 0.2486, 0.0816], ["Ge", 0.0046, 0.4967, 0.0811], ["Ge", 0.2474, 0.7545, 0.0847], ["Ge", 0.4915, 0.0106, 0.083], ["Ge", 0.7526, 0.2476, 0.0805], ["Ge", 0.5065, 0.4907, 0.0835], ["Ge", 0.7547, 0.752, 0.0833], ["Ge", 0.1261, 0.3676, 0.0361], ["Ge", 0.4016, 0.1604, 0.0387], ["Ge", 0.1451, 0.8887, 0.0406], ["Ge", 0.3761, 0.6235, 0.049], ["Ge", 0.6233, 0.3676, 0.0374], ["Ge", 0.8806, 0.1202, 0.0388], ["Ge", 0.6278, 0.887, 0.0462], ["Ge", 0.8929, 0.6382, 0.0421], ["Ge", 0.0303, 0.2069, 0.9943], ["Ge", 0.2749, 0.0267, 0.0009], ["Ge", 0.0295, 0.7552, 0.9993], ["Ge", 0.2484, 0.5237, 0.0034], ["Ge", 0.5708, 0.2613, 0.9746], ["Ge", 0.7242, 0.0194, 0.9997], ["Ge", 0.5176, 0.7376, 0.0124], ["Ge", 0.7502, 0.5215, 0.007], ["O", 0.6868, 0.7611, 0.4572], ["Al", 0.3388, 0.7463, 0.5128], ["Sr", 0.0953, 0.4195, 0.5092], ["Sr", 0.2821, 0.8509, 0.7802], ["O", 0.4606, 0.4631, 0.607], ["O", 0.6319, 0.0967, 0.4329], ["O", 0.2563, 0.8417, 0.7087], ["O", 0.8177, 0.9522, 0.6984], ["Al", 0.933, 0.7833, 0.7835], ["Sr", 0.9357, 0.137, 0.7896], ["O", 0.3601, 0.9239, 0.8476], ["O", 0.6962, 0.1888, 0.6754], ["O", 0.6837, 0.3371, 0.8705], ["O", 0.5786, 0.5315, 0.455], ["Sr", 0.6159, 0.3182, 0.7965], ["O", 0.9678, 0.2135, 0.9474], ["O", 0.4402, 0.7043, 0.598], ["O", 0.1926, 0.2342, 0.614], ["O", 0.1064, 0.6462, 0.432], ["O", 0.1422, 0.0958, 0.9803], ["Sr", 0.6396, 0.9471, 0.5051], ["O", 0.0058, 0.0734, 0.6486], ["Sr", 0.4064, 0.4245, 0.9024], ["O", 0.4954, 0.5086, 0.7869], ["O", 0.5193, 0.2347, 0.7375], ["O", 0.5056, 0.7508, 0.9597], ["O", 0.2192, 0.6834, 0.542], ["O", 0.361, 0.1302, 0.5808], ["O", 0.8387, 0.7316, 0.7467], ["Al", 0.9504, 0.5282, 0.8051], ["Al", 0.5379, 0.6456, 0.5628], ["Al", 0.4986, 0.8563, 0.8449], ["Sr", 0.9103, 0.6684, 0.8954], ["O", 0.4579, 0.2525, 0.9413], ["O", 0.7548, 0.9806, 0.9503], ["O", 0.0275, 0.8659, 0.5228], ["Al", 0.8862, 0.1785, 0.4952], ["Al", 0.3806, 0.1871, 0.7592], ["Al", 0.7722, 0.8021, 0.7057], ["O", 0.6237, 0.8175, 0.7218], ["O", 0.3112, 0.54, 0.8486], ["Al", 0.7125, 0.4344, 0.9154], ["O", 0.2678, 0.6083, 0.773], ["O", 0.2647, 0.2843, 0.7456], ["O", 0.0691, 0.4944, 0.8372], ["O", 0.1428, 0.1845, 0.5331], ["O", 0.5088, 0.7239, 0.5165], ["O", 0.305, 0.3726, 0.5526], ["O", 0.7232, 0.749, 0.9189], ["O", 0.3763, 0.3944, 0.4373], ["O", 0.8887, 0.9213, 0.8021], ["O", 0.7762, 0.9702, 0.8756], ["Al", 0.8, 0.6805, 0.5547], ["Al", 0.2558, 0.9965, 0.7056], ["O", 0.1161, 0.6348, 0.6994], ["O", 0.5341, 0.8919, 0.8979], ["Al", 0.2208, 0.6535, 0.9369], ["O", 0.6041, 0.1153, 0.9909], ["Sr", 0.6444, 0.6915, 0.7787], ["O", 0.8352, 0.0584, 0.5215], ["Sr", 0.1202, 0.2606, 0.6873], ["Sr", 0.777, 0.1688, 0.9045], ["O", 0.6791, 0.6533, 0.5853], ["Sr", 0.2689, 0.574, 0.6081], ["O", 0.3094, 0.5342, 0.9551], ["O", 0.5807, 0.0185, 0.5802], ["O", 0.2872, 0.0338, 0.6569], ["Al", 0.4597, 0.3985, 0.5604], ["Al", 0.9678, 0.0213, 0.6968], ["O", 0.9279, 0.3402, 0.6648], ["Al", 0.5051, 0.1326, 0.5574], ["O", 0.4654, 0.9308, 0.4526], ["O", 0.3122, 0.7187, 0.4639], ["Sr", 0.7272, 0.0174, 0.629], ["O", 0.4735, 0.0931, 0.5095], ["O", 0.6987, 0.3136, 0.9499], ["O", 0.2978, 0.7742, 0.9149], ["O", 0.3565, 0.9647, 0.9615], ["O", 0.7801, 0.6932, 0.6701], ["Sr", 0.3535, 0.9008, 0.5961], ["O", 0.2415, 0.3007, 0.8808], ["Al", 0.1484, 0.1415, 0.4833], ["Al", 0.087, 0.7628, 0.5561], ["Al", 0.1278, 0.6191, 0.7504], ["O", 0.1107, 0.035, 0.7216], ["O", 0.7494, 0.6028, 0.5116], ["Al", 0.7543, 0.9701, 0.8238], ["O", 0.0762, 0.7713, 0.7588], ["O", 0.537, 0.4314, 0.683], ["O", 0.2901, 0.4439, 0.6642], ["Al", 0.4214, 0.8546, 0.9338], ["Sr", 0.6319, 0.0298, 0.7367], ["O", 0.9193, 0.2946, 0.5272], ["O", 0.8281, 0.4344, 0.8071], ["Al", 0.237, 0.8599, 0.8723], ["O", 0.3576, 0.0401, 0.7429], ["Sr", 0.0089, 0.9982, 0.9267], ["O", 0.9216, 0.2457, 0.8564], ["O", 0.2485, 0.0461, 0.4654], ["O", 0.7381, 0.3563, 0.7231], ["O", 0.1226, 0.5964, 0.9041], ["Sr", 0.2331, 0.3529, 0.814], ["O", 0.4017, 0.2113, 0.8102], ["O", 0.5882, 0.5314, 0.9156], ["O", 0.9935, 0.7995, 0.9524], ["O", 0.022, 0.5142, 0.7602], ["O", 0.0015, 0.1029, 0.4647], ["Sr", 0.0568, 0.3634, 0.9012], ["Al", 0.6182, 0.6476, 0.486], ["Al", 0.8279, 0.3677, 0.8522], ["O", 0.7903, 0.8247, 0.5363], ["O", 0.1776, 0.2798, 0.4606], ["Al", 0.2511, 0.2337, 0.5651], ["Al", 0.3242, 0.1586, 0.6314], ["Al", 0.6932, 0.8948, 0.9108], ["O", 0.8554, 0.4624, 0.8924], ["O", 0.7837, 0.2485, 0.4632], ["Al", 0.6406, 0.6459, 0.9445], ["O", 0.96, 0.4935, 0.4615], ["O", 0.1536, 0.6529, 0.9856], ["Al", 0.3719, 0.9962, 0.4892], ["Al", 0.1685, 0.6022, 0.8542], ["O", 0.6275, 0.8829, 0.8189], ["O", 0.9602, 0.66, 0.5566], ["O", 0.9136, 0.6735, 0.82], ["O", 0.1276, 0.8376, 0.6004], ["O", 0.5305, 0.5119, 0.5359], ["Sr", 0.3682, 0.4625, 0.7283], ["Sr", 0.9012, 0.5405, 0.6974], ["O", 0.8717, 0.8898, 0.4356], ["O", 0.729, 0.1056, 0.8003], ["Al", 0.0265, 0.9276, 0.6267], ["O", 0.0169, 0.865, 0.6744], ["O", 0.9134, 0.963, 0.5924], ["O", 0.7747, 0.5399, 0.9561], ["Al", 0.3886, 0.5964, 0.8084], ["O", 0.555, 0.2785, 0.5558], ["Al", 0.1138, 0.7889, 0.7038], ["Al", 0.8994, 0.9319, 0.5421], ["Al", 0.829, 0.2607, 0.6942], ["Sr", 0.344, 0.125, 0.8804], ["Sr", 0.5962, 0.6295, 0.6497], ["Sr", 0.9272, 0.7129, 0.4812], ["Sr", 0.9829, 0.1982, 0.5916], ["Al", 0.6064, 0.2997, 0.6996], ["O", 0.1739, 0.7529, 0.8428], ["O", 0.167, 0.9845, 0.8875], ["O", 0.6329, 0.6339, 0.9992], ["O", 0.4535, 0.7319, 0.8179], ["O", 0.3393, 0.8934, 0.5258], ["O", 0.9167, 0.1598, 0.7202], ["Al", 0.4255, 0.3873, 0.6491], ["O", 0.4356, 0.2364, 0.6527], ["Sr", 0.707, 0.3907, 0.5135]]}, "structure_after_r2scan": {"lattice_angstrom": [[11.361, 0.0, 0.0], [0.0, 11.361, 0.0], [0.0, 0.0, 34.195]], "sites_fractional": [["Ge", 0.9703, 0.9936, 0.419], ["Ge", 0.2611, 0.2895, 0.4161], ["Ge", 0.0093, 0.5233, 0.4132], ["Ge", 0.2346, 0.7234, 0.4184], ["Ge", 0.5066, 0.0108, 0.4109], ["Ge", 0.7215, 0.2119, 0.4151], ["Ge", 0.4829, 0.4798, 0.4143], ["Ge", 0.7499, 0.7859, 0.4119], ["Ge", 0.1234, 0.3858, 0.3723], ["Ge", 0.365, 0.1347, 0.3775], ["Ge", 0.1293, 0.8832, 0.3823], ["Ge", 0.3726, 0.6231, 0.3742], ["Ge", 0.6199, 0.3658, 0.3751], ["Ge", 0.8706, 0.1242, 0.3729], ["Ge", 0.6163, 0.8841, 0.368], ["Ge", 0.8647, 0.6324, 0.3746], ["Ge", 0.0003, 0.2512, 0.3328], ["Ge", 0.2478, 0.0025, 0.335], ["Ge", 0.0025, 0.756, 0.3353], ["Ge", 0.2515, 0.5025, 0.3306], ["Ge", 0.4957, 0.246, 0.3325], ["Ge", 0.7514, 0.0016, 0.3297], ["Ge", 0.4965, 0.7458, 0.3315], ["Ge", 0.7464, 0.4974, 0.3337], ["Ge", 0.125, 0.125, 0.2907], ["Ge", 0.375, 0.375, 0.2907], ["Ge", 0.125, 0.625, 0.2907], ["Ge", 0.375, 0.875, 0.2907], ["Ge", 0.625, 0.125, 0.2907], ["Ge", 0.875, 0.375, 0.2907], ["Ge", 0.625, 0.625, 0.2907], ["Ge", 0.875, 0.875, 0.2907], ["Ge", 0.0, 0.0, 0.2492], ["Ge", 0.25, 0.25, 0.2492], ["Ge", 0.0, 0.5, 0.2492], ["Ge", 0.25, 0.75, 0.2492], ["Ge", 0.5, 0.0, 0.2492], ["Ge", 0.75, 0.25, 0.2492], ["Ge", 0.5, 0.5, 0.2492], ["Ge", 0.75, 0.75, 0.2492], ["Ge", 0.125, 0.375, 0.2076], ["Ge", 0.375, 0.125, 0.2076], ["Ge", 0.125, 0.875, 0.2076], ["Ge", 0.375, 0.625, 0.2076], ["Ge", 0.625, 0.375, 0.2076], ["Ge", 0.875, 0.125, 0.2076], ["Ge", 0.625, 0.875, 0.2076], ["Ge", 0.875, 0.625, 0.2076], ["Ge", 0.0, 0.25, 0.1661], ["Ge", 0.25, 0.0, 0.1661], ["Ge", 0.0, 0.75, 0.1661], ["Ge", 0.25, 0.5, 0.1661], ["Ge", 0.5, 0.25, 0.1661], ["Ge", 0.75, 0.0, 0.1661], ["Ge", 0.5, 0.75, 0.1661], ["Ge", 0.75, 0.5, 0.1661], ["Ge", 0.125, 0.125, 0.1246], ["Ge", 0.375, 0.375, 0.1246], ["Ge", 0.125, 0.625, 0.1246], ["Ge", 0.375, 0.875, 0.1246], ["Ge", 0.625, 0.125, 0.1246], ["Ge", 0.875, 0.375, 0.1246], ["Ge", 0.625, 0.625, 0.1246], ["Ge", 0.875, 0.875, 0.1246], ["Ge", 0.0037, 0.9951, 0.0821], ["Ge", 0.2535, 0.2453, 0.0813], ["Ge", 0.0046, 0.4956, 0.0814], ["Ge", 0.2477, 0.7521, 0.0847], ["Ge", 0.4931, 0.0082, 0.0829], ["Ge", 0.7521, 0.2459, 0.0806], ["Ge", 0.5066, 0.4896, 0.0833], ["Ge", 0.755, 0.7496, 0.0833], ["Ge", 0.1243, 0.3636, 0.0362], ["Ge", 0.4016, 0.1543, 0.0378], ["Ge", 0.1424, 0.8829, 0.0398], ["Ge", 0.3735, 0.6196, 0.0481], ["Ge", 0.6216, 0.3631, 0.0367], ["Ge", 0.8767, 0.1137, 0.0385], ["Ge", 0.6252, 0.8806, 0.0452], ["Ge", 0.8896, 0.6324, 0.0413], ["Ge", 0.0254, 0.2022, 0.9942], ["Ge", 0.2718, 0.0214, 0.0007], ["Ge", 0.0265, 0.7468, 0.9992], ["Ge", 0.2449, 0.5185, 0.0033], ["Ge", 0.5652, 0.2538, 0.9756], ["Ge", 0.7216, 0.0099, 0.998], ["Ge", 0.5148, 0.7308, 0.0115], ["Ge", 0.7471, 0.5163, 0.0057], ["O", 0.6843, 0.7476, 0.4568], ["Al", 0.3333, 0.733, 0.5113], ["Sr", 0.0844, 0.3986, 0.5087], ["Sr", 0.269, 0.8325, 0.779], ["O", 0.447, 0.4546, 0.6041], ["O", 0.6272, 0.0946, 0.4302], ["O", 0.2461, 0.8245, 0.7067], ["O", 0.8082, 0.9329, 0.6969], ["Al", 0.9215, 0.7667, 0.782], ["Sr", 0.9218, 0.1213, 0.7887], ["O", 0.3478, 0.9075, 0.8458], ["O", 0.6862, 0.1689, 0.674], ["O", 0.6735, 0.3231, 0.87], ["O", 0.5729, 0.5214, 0.4532], ["Sr", 0.6002, 0.2961, 0.7975], ["O", 0.9621, 0.2049, 0.9473], ["O", 0.4319, 0.694, 0.597], ["O", 0.1805, 0.2213, 0.6119], ["O", 0.0981, 0.6489, 0.4281], ["O", 0.1408, 0.0952, 0.9803], ["Sr", 0.624, 0.9269, 0.5069], ["O", 0.9979, 0.0584, 0.648], ["Sr", 0.3979, 0.4108, 0.9016], ["O", 0.4857, 0.491, 0.7858], ["O", 0.5096, 0.2218, 0.7353], ["O", 0.4971, 0.7432, 0.959], ["O", 0.2129, 0.6741, 0.5408], ["O", 0.3479, 0.1146, 0.5789], ["O", 0.8265, 0.7141, 0.7457], ["Al", 0.9403, 0.5127, 0.8035], ["Al", 0.5276, 0.6271, 0.5627], ["Al", 0.4863, 0.8398, 0.8431], ["Sr", 0.9026, 0.6562, 0.8946], ["O", 0.448, 0.2477, 0.9439], ["O", 0.7511, 0.9641, 0.949], ["O", 0.0161, 0.8514, 0.5217], ["Al", 0.876, 0.1621, 0.4942], ["Al", 0.3723, 0.1685, 0.7577], ["Al", 0.763, 0.7823, 0.7039], ["O", 0.6118, 0.7943, 0.7176], ["O", 0.3003, 0.5228, 0.8466], ["Al", 0.7039, 0.4229, 0.9144], ["O", 0.2578, 0.5888, 0.7702], ["O", 0.2546, 0.2634, 0.7442], ["O", 0.0598, 0.4777, 0.8354], ["O", 0.1334, 0.1708, 0.5297], ["O", 0.5027, 0.7102, 0.516], ["O", 0.2936, 0.3557, 0.5495], ["O", 0.7134, 0.7375, 0.916], ["O", 0.3703, 0.3877, 0.4347], ["O", 0.8741, 0.9044, 0.8001], ["O", 0.7564, 0.9624, 0.8731], ["Al", 0.7916, 0.6639, 0.5547], ["Al", 0.2468, 0.9792, 0.7045], ["O", 0.1049, 0.6187, 0.6968], ["O", 0.522, 0.8786, 0.8961], ["Al", 0.2112, 0.6406, 0.9359], ["O", 0.6028, 0.1044, 0.9866], ["Sr", 0.6327, 0.6718, 0.7773], ["O", 0.8212, 0.0381, 0.5174], ["Sr", 0.11, 0.2349, 0.6874], ["Sr", 0.7721, 0.1561, 0.9051], ["O", 0.6695, 0.6331, 0.5847], ["Sr", 0.2573, 0.5696, 0.6099], ["O", 0.3012, 0.5225, 0.9544], ["O", 0.5678, 0.0042, 0.5783], ["O", 0.2765, 0.0229, 0.6563], ["Al", 0.4462, 0.3855, 0.558], ["Al", 0.9585, 0.0019, 0.6957], ["O", 0.9188, 0.3145, 0.66], ["Al", 0.4927, 0.1201, 0.5559], ["O", 0.4617, 0.9234, 0.45], ["O", 0.3082, 0.7061, 0.462], ["Sr", 0.715, 0.9971, 0.6272], ["O", 0.4624, 0.083, 0.5077], ["O", 0.6915, 0.3042, 0.9492], ["O", 0.2872, 0.7621, 0.914], ["O", 0.3448, 0.9578, 0.9592], ["O", 0.774, 0.6737, 0.6683], ["Sr", 0.343, 0.8882, 0.5932], ["O", 0.2332, 0.2847, 0.8795], ["Al", 0.1415, 0.1277, 0.4803], ["Al", 0.0779, 0.7492, 0.5547], ["Al", 0.1171, 0.6002, 0.7478], ["O", 0.1016, 0.0159, 0.721], ["O", 0.7427, 0.5873, 0.5111], ["Al", 0.7392, 0.9546, 0.8215], ["O", 0.0646, 0.7533, 0.7566], ["O", 0.5319, 0.4151, 0.6801], ["O", 0.2861, 0.4341, 0.6633], ["Al", 0.4104, 0.844, 0.9328], ["Sr", 0.6205, 0.0096, 0.7338], ["O", 0.9068, 0.276, 0.5274], ["O", 0.8156, 0.4222, 0.8058], ["Al", 0.225, 0.8439, 0.8708], ["O", 0.3505, 0.0215, 0.7414], ["Sr", 0.0105, 0.9872, 0.9303], ["O", 0.9095, 0.2328, 0.8544], ["O", 0.2395, 0.0299, 0.4622], ["O", 0.735, 0.3422, 0.7188], ["O", 0.1146, 0.5806, 0.903], ["Sr", 0.223, 0.334, 0.8127], ["O", 0.3948, 0.1945, 0.8084], ["O", 0.5797, 0.5199, 0.9146], ["O", 0.9908, 0.7849, 0.9515], ["O", 0.01, 0.497, 0.7582], ["O", 0.9933, 0.0908, 0.4627], ["Sr", 0.0478, 0.3496, 0.9], ["Al", 0.612, 0.6333, 0.4857], ["Al", 0.8162, 0.3553, 0.8508], ["O", 0.7801, 0.809, 0.5374], ["O", 0.1719, 0.266, 0.4577], ["Al", 0.2386, 0.2183, 0.5629], ["Al", 0.3115, 0.1456, 0.6294], ["Al", 0.6819, 0.8837, 0.9091], ["O", 0.8457, 0.45, 0.8908], ["O", 0.7805, 0.2406, 0.4617], ["Al", 0.6332, 0.6353, 0.9429], ["O", 0.9639, 0.4857, 0.4599], ["O", 0.1488, 0.644, 0.9852], ["Al", 0.3642, 0.9849, 0.4863], ["Al", 0.1585, 0.5854, 0.8529], ["O", 0.6147, 0.8639, 0.8164], ["O", 0.9523, 0.6454, 0.5564], ["O", 0.9063, 0.658, 0.8187], ["O", 0.1186, 0.8256, 0.5988], ["O", 0.5193, 0.4976, 0.5334], ["Sr", 0.3642, 0.4384, 0.7272], ["Sr", 0.8891, 0.518, 0.6952], ["O", 0.8674, 0.8794, 0.4338], ["O", 0.7143, 0.088, 0.7965], ["Al", 0.0171, 0.9155, 0.6249], ["O", 0.008, 0.85, 0.6724], ["O", 0.9035, 0.9531, 0.5909], ["O", 0.7677, 0.5316, 0.9544], ["Al", 0.3771, 0.5791, 0.8063], ["O", 0.5428, 0.2655, 0.5551], ["Al", 0.1028, 0.7725, 0.702], ["Al", 0.8884, 0.9182, 0.541], ["Al", 0.8209, 0.2399, 0.6914], ["Sr", 0.3308, 0.1076, 0.8804], ["Sr", 0.5847, 0.6205, 0.6502], ["Sr", 0.9172, 0.6993, 0.4803], ["Sr", 0.9669, 0.1976, 0.5952], ["Al", 0.6007, 0.2849, 0.6979], ["O", 0.1635, 0.7358, 0.8413], ["O", 0.1534, 0.9685, 0.8853], ["O", 0.628, 0.627, 0.9974], ["O", 0.4401, 0.7158, 0.8156], ["O", 0.3362, 0.881, 0.5229], ["O", 0.9086, 0.1421, 0.7187], ["Al", 0.4185, 0.3757, 0.6463], ["O", 0.4242, 0.2248, 0.6487], ["Sr", 0.6971, 0.3752, 0.5134]]}, "definitions": "The barrier for holes is the channel's valence edge less the insulator's, and that for electrons is the insulator's conduction edge less the channel's. By our own rule, the glass's valence edge passes over one filled level for every 20 anions, which in oxides usually puts it 0.2 to 0.7 eV under the highest, and with nitrogen can put it further. Its conduction edge passes over up to as many empty levels that are spread over fewer than ten atoms.", "run_times": ["r²SCAN and HSE06 on the channel's crystal in our DFT code (8 atoms): 44 s on 16 vCPUs (Intel Xeon).", "melt, quench and vibrations of the glass with PET-MAD, 6 runs (115 atoms): 1,566 to 2,793 s each on 4 vCPUs (AMD EPYC).", "r²SCAN relaxation of the glass in our DFT code, 6 runs (115 atoms): 110 to 306 s each on 16 vCPUs (AMD EPYC, Intel Xeon).", "levels of the glass in our DFT code, once with HSE06 and twice with dielectric-dependent PBE0, 6 runs (115 atoms): 234 to 694 s each on 16 vCPUs (AMD EPYC, Intel Xeon).", "melt and quench of the insulator on the channel with PET-MAD, 10 runs (242 atoms): 986 to 2,566 s each on 16 vCPUs (AMD EPYC).", "r²SCAN relaxation of the stack in our DFT code, 10 runs (242 atoms): 253 to 791 s each on 16 vCPUs (AMD EPYC, Intel Xeon)."]}